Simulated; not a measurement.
{"formula": "SnO", "space_group": "Pbcm", "property": "dielectric response", "method": {"name": "r²SCAN perturbation theory for the field, and r²SCAN+rVV10 finite displacements for the vibrations, at 0 K", "program": "dft", "known_error": "In our tests against measurements, in r²SCAN, electronic permittivities of main-group and closed-shell compounds were typically 4% too high (65 crystals)."}, "notes": ["The indices and the reflectance, at normal incidence, hold well below the gap and above the vibrations, and the polarisability is by Clausius and Mossotti's relation. A single permittivity is a mean over directions, and the single index and the reflectance follow from the mean electronic permittivity. The principal indices are listed lowest first, and the birefringence is their spread.", "Tensors have x along a and y in the plane of a and b, and a Born tensor is that of the atom at its site's listed position, with a row for each direction of the field.", "The listed frequencies are harmonic, at Γ and transverse, with each degenerate set given once, and a negative one is imaginary. Stability away from Γ wasn't calculated.", "The values leave out spin–orbit coupling.", "The remaining notes are on the crystal's structure and ground state.", "The gap in r²SCAN+rVV10 is typically 20 to 30% too narrow, by our tests."], "caution": "The crystal's structure or ground state is in some doubt; see the notes after the results.", "values": {"static_permittivity": null, "electronic_permittivity": 6.81, "ionic_permittivity": null, "refractive_index": 2.61, "principal_refractive_indices": [2.518, 2.61, 2.696], "birefringence": 0.178, "reflectance_below_the_gap": 0.199, "electronic_polarisability_Å3_per_formula_unit": 5.58, "static_permittivity_tensor": null, "electronic_permittivity_tensor": [[6.34, 0, 0], [0, 6.81, 0], [0, 0, 7.27]], "born_charges_e": [{"site": "Sn", "mean": 3.04, "tensor": [[2.83, -0.38, 0], [-0.13, 2.74, 0], [0, 0, 3.56]]}, {"site": "O", "mean": -3.04, "tensor": [[-2.83, 0.41, 0], [1.1, -2.74, 0], [0, 0, -3.56]]}], "infrared_active_frequencies_cm-1": [-85, 77, 185, 315, 391, 401, 482], "permittivity_that_each_adds": null, "other_optical_frequencies_cm-1": [51, 81, 106, 110, 132, 150, 213, 253, 348, 352, 367, 436, 460, 486], "highest_polar_longitudinal_frequency_cm-1": 584}, "measured": ["Measured on SnO (P4/nmm): refractive index 2.78 (at 589 nm)."], "structure": {"cell": {"a": 5.86, "b": 5.486, "c": 4.41}, "sites": [["Sn", "4d", 0.2262, 0.0174, 0.25], ["O", "4d", 0.1175, 0.3929, 0.25]], "relaxed_in": "r²SCAN+rVV10", "starting_structure": "a calculated one from the Open Quantum Materials Database"}, "ground_state": {"method": "r²SCAN+rVV10", "program": "dft", "energy_above_hull_meV_per_atom": 90, "magnetic_order": "none"}, "notes_on_the_results": {"notes": ["Light that passes straight through the layers has indices of 2.610 and 2.696, which differ by 0.086.", "The static permittivity is too unsure to count as a result. A vibration at Γ is imaginary, at 85i cm⁻¹, so in r²SCAN+rVV10 the crystal would distort, unless zero-point motion or heat holds it. The ions' response holds only at a minimum. Moving the atoms along the vibration at 85i cm⁻¹ would lower the space group to Pca2_1. From the electrons and the real vibrations alone, the static permittivity would be 10.4 along a, 13.6 along b and 7.27 along c, with a mean of 10.4. That leaves out a polar vibration that came out imaginary or at zero, so a real crystal's value may be far higher for a field along that vibration's dipole.", "The lowest optical vibration's kinetic energy is 88% O and 12% Sn, and the highest one's 97% O.", "The structure's symmetry forbids piezoelectricity.", "The remaining notes are on the crystal's structure and ground state.", "Another structure of this formula, a measured one (COD 1100021) in space group P4/nmm, lies 51 meV per atom below the crystal."]}, "run_times": {"this_property": ["r²SCAN+rVV10 finite-difference Γ-point phonons with their ground state (8 atoms, 120 k-points): 49 s on 16 vCPUs (Intel Xeon).", "r²SCAN DFPT permittivity and Born charges with their ground state (8 atoms, 120 k-points, further k-points of its own for the field's response): 14 s on 16 vCPUs (Intel Xeon).", "Together these used 17 vCPU-minutes."]}}